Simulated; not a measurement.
{"material": "Hf on AlSb(001)", "family": "semiconductors under one contact", "design": {"semiconductor": "AlSb", "face": "(001)", "contact": "Hf"}, "name": "Hf on AlSb(001)", "semiconductor": "AlSb", "semiconductor_face": "(001)", "contact": "Hf", "contact_structure": "hcp", "contact_space_group": "P6_3/mmc", "spin": "none, so any magnetic order is left out", "terminating_element": null, "segregated_element": null, "method": "Periodic cells of alternating semiconductor and contact, each with two interfaces and its own orientation of the contact, which takes the strain. The learned potential PET-MAD chose each cell's endings and arrangement. Our DFT code then relaxed all but the semiconductor's middle in r²SCAN (PAW, 480 eV). A barrier joins r²SCAN's Fermi level to the bulk's HSE06 band edges through the electrostatic potential in that middle, with spin–orbit coupling in the valence edge. It and the interface energy are means of the cell's two interfaces. The interface energy is against the bulk semiconductor and the strained contact, whose strain energy is the learned potential's, at the chemical potentials given, which are in the middle of any range that is left free, and against the pure element for any added atoms. That with no reservoir has each cell at the potentials that favour it least, of those that the two crystals allow. A relaxation has settled once its forces are under 0.12 eV/Å and the next step promises under 0.03 eV, or once they are under 0.35 eV/Å and two steps have gained under 0.03 eV.", "check_against_measurements": {"summary": "The calculated electron barriers were compared with 84 published values, for cleanly laid metals and a few silicides on 16 semiconductors, and their difference between two semiconductors under one contact was 0.42 eV off (root mean square), or 0.38 eV without two partly finished cases. Diamond, SiC, GaN and ZnO were then set aside, as their barriers had been 0.6 to 1.2 eV off in separate checks of changing the contact, and on the other eleven it was 0.30 eV off, against 0.58 eV for predicting none, with barriers that were 0.16 eV too low on average, and nearly 0.4 eV on ZnS, ZnTe and CdTe. The difference between two contacts on one III–V crystal was worse than predicting none, and so was that between two nitrides or other such compounds on Si or Ge. On Ge, counting a later comparison, six of the seven contacts that were calculated under 0.35 eV measure 0.49 to 0.60. The ordered alloys, InAs, GaSb, AlSb, AlP, BP, BAs, BeTe, CdSe, the polar faces of CdS, compound contacts on any of these but Si and Ge, hole barriers, interface energies and the effect of changing the face are unchecked.", "properties": {"electron barrier": {"bar": "missed, with an error in a change of 0.42 eV, against a bar of 0.40 and 1.50 for predicting no change, once two partly finished cases are counted", "least_change_taken_as_resolved": "0.45 eV"}}, "failed": {"a barrier's change between two contacts on one III–V crystal": "an error in a change of 0.22 eV, against a bar of 0.40 and 0.17 for predicting no change", "a barrier's change between two nitrides or other such compounds on Si or Ge": "an error in a change of 0.36 eV, against a bar of 0.40 and 0.26 for predicting no change"}}, "notes": ["every interface is clean and at 0 K; the search lets the outer 3 to 4 Å of each crystal mix, which for a reactive metal can take up most or all of the contact, as that may be only 11 Å thick", "the search is short and can miss the lowest arrangement, and the barriers have no image lowering or band bending", "the k-mesh is shifted to leave out the zone's centre, so states at a band's very edge aren't sampled; a negative barrier means that the Fermi level lies in the band, and its size is rough", "VASP supplied the band edges' small steps from the k-mesh to the true extrema, and the spin–orbit shift"], "caution": "Some of these results are doubtful; see the notes after them.", "electron_barrier_eV": 0.93, "hole_barrier_eV": 0.64, "hse06_band_gap_eV": 1.57, "interface_energy_J_per_m2": 0.31, "interface_energy_with_no_reservoir_J_per_m2": 0.43, "values_are": "means over the cells", "cells_without_a_result": 0, "barrier_standard_error_eV": 0.11, "barrier_standard_error_is": "from these cells' scatter", "chemical_potentials_against_the_elements_eV": {"Al": -0.27, "Sb": -0.27, "Hf": 0.0}, "cells": [{"contact_face": "(10-11)", "contact_strains_percent": [4.7, -0.9], "area_angstrom2": 57.3, "formula": "Al24Hf33Sb27", "electron_barrier_eV": 0.78, "hole_barrier_eV": 0.79, "interface_energy_J_per_m2": 0.19, "k_mesh": [4, 4, 1], "largest_force_eV_per_angstrom": 0.088, "relaxation_settled": true, "thickest_mixed_layer_angstrom": 2.6, "contact_atoms": 33, "contact_atoms_over_3.6_angstrom_from_the_semiconductors": 14, "structure_from_the_learned_potential": {"lattice_angstrom": [[4.37, 4.37, 0.0], [-8.74, 4.37, 0.0], [0.326, -1.948, 38.122]], "species": ["Hf", "Hf", "Hf", "Hf", "Hf", "Hf", "Sb", "Hf", "Hf", "Al", "Sb", "Sb", "Al", "Hf", "Al", "Sb", "Sb", "Sb", "Al", "Al", "Al", "Sb", "Sb", "Sb", "Al", "Al", "Al", "Sb", "Sb", "Sb", "Al", "Al", "Al", "Sb", "Sb", "Sb", "Al", "Al", "Al", "Sb", "Sb", "Sb", "Al", "Al", "Al", "Sb", "Sb", "Sb", "Al", "Al", "Al", "Sb", "Sb", "Sb", "Al", "Al", "Hf", "Sb", "Al", "Sb", "Hf", "Hf", "Hf", "Hf", "Sb", "Hf", "Hf", "Hf", "Hf", "Hf", "Hf", "Hf", "Hf", "Hf", "Hf", "Hf", "Hf", "Hf", "Hf", "Hf", "Hf", "Hf", "Hf", "Hf"], "cartesian_positions_angstrom": [[1.259, 1.649, -15.834], [-1.525, 3.133, -15.846], [-4.538, 4.547, -15.762], [1.246, 4.814, -15.475], [-4.797, 7.629, -15.38], [-1.8, 6.286, -15.064], [-0.873, 1.131, -13.567], [-3.444, 3.087, -13.385], [-6.691, 4.518, -13.24], [1.885, 2.968, -13.245], [-0.473, 4.465, -13.175], [-4.044, 6.0, -13.027], [-1.323, 6.721, -11.624], [-0.078, 2.373, -11.091], [-3.095, 2.285, -10.757], [-6.722, 4.62, -10.222], [2.213, 4.232, -10.124], [-1.996, 4.62, -9.911], [-4.439, 4.402, -8.652], [-4.365, 8.617, -8.51], [0.157, 4.378, -8.352], [-4.372, 6.483, -6.951], [-0.001, 2.104, -6.967], [-4.365, 2.272, -6.968], [-2.185, 2.185, -5.408], [-2.185, 6.555, -5.408], [2.185, 2.185, -5.408], [-2.185, 4.37, -3.863], [-6.555, 4.37, -3.863], [2.185, 4.37, -3.863], [-8.74, 4.37, -2.318], [0.0, 4.37, -2.318], [-4.37, 4.37, -2.318], [0.0, 2.185, -0.772], [-4.37, 2.185, -0.772], [-4.37, 6.555, -0.772], [-2.185, 6.555, 0.772], [-6.555, 6.555, 0.772], [-2.185, 2.185, 0.772], [-6.555, 4.37, 2.318], [2.185, 4.37, 2.318], [-2.185, 4.37, 2.318], [0.0, 4.37, 3.863], [-4.37, 4.37, 3.863], [0.0, 0.0, 3.863], [-4.37, 2.185, 5.408], [-4.37, 6.555, 5.408], [0.0, 2.185, 5.408], [-6.556, 6.538, 6.947], [-2.175, 2.2, 6.929], [-2.188, 6.535, 6.938], [-6.528, 4.331, 8.458], [1.88, 4.414, 8.492], [-2.435, 4.336, 8.565], [4.237, 4.356, 9.718], [-4.639, 4.038, 10.406], [-2.249, 2.179, 10.529], [0.745, 2.265, 10.834], [-0.909, 4.825, 10.826], [-3.838, 6.62, 11.362], [-1.227, 6.971, 12.714], [3.952, 4.561, 12.754], [-3.12, 4.374, 13.066], [-6.2, 5.791, 13.108], [1.372, 5.734, 13.135], [-0.321, 3.176, 13.317], [-3.632, 6.896, 14.866], [2.243, 3.806, 15.18], [-0.893, 5.377, 15.247], [-5.23, 4.128, 15.494], [0.552, 1.194, 15.539], [-2.363, 2.671, 15.699], [-2.89, 4.933, 17.613], [-5.793, 6.378, 17.521], [0.046, 3.501, 17.554], [-4.495, 2.202, 18.009], [-7.404, 3.622, 17.886], [-1.573, 0.752, 17.995], [-5.043, 4.466, 19.955], [0.847, 1.575, 19.91], [-2.088, 3.054, 20.032], [-2.279, 6.087, 20.432], [-5.136, 7.574, 20.283], [0.65, 4.675, 20.405]]}, "structure_relaxed_in_r2scan": {"lattice_angstrom": [[4.37, 4.37, 0.0], [-8.74, 4.37, 0.0], [0.378, -1.919, 38.123]], "species": ["Hf", "Hf", "Hf", "Hf", "Hf", "Hf", "Sb", "Hf", "Hf", "Al", "Sb", "Sb", "Al", "Hf", "Al", "Sb", "Sb", "Sb", "Al", "Al", "Al", "Sb", "Sb", "Sb", "Al", "Al", "Al", "Sb", "Sb", "Sb", "Al", "Al", "Al", "Sb", "Sb", "Sb", "Al", "Al", "Al", "Sb", "Sb", "Sb", "Al", "Al", "Al", "Sb", "Sb", "Sb", "Al", "Al", "Al", "Sb", "Sb", "Sb", "Al", "Al", "Hf", "Sb", "Al", "Sb", "Hf", "Hf", "Hf", "Hf", "Sb", "Hf", "Hf", "Hf", "Hf", "Hf", "Hf", "Hf", "Hf", "Hf", "Hf", "Hf", "Hf", "Hf", "Hf", "Hf", "Hf", "Hf", "Hf", "Hf"], "cartesian_positions_angstrom": [[1.236, 1.618, -15.864], [-1.524, 3.156, -15.836], [-4.561, 4.562, -15.793], [1.262, 4.797, -15.511], [-4.806, 7.622, -15.454], [-1.794, 6.278, -15.065], [-0.853, 1.155, -13.598], [-3.461, 3.147, -13.38], [-6.662, 4.521, -13.226], [1.912, 2.966, -13.277], [-0.441, 4.496, -13.186], [-4.042, 6.048, -13.039], [-1.299, 6.731, -11.628], [-0.036, 2.387, -11.113], [-3.091, 2.281, -10.773], [-6.74, 4.644, -10.218], [2.206, 4.23, -10.082], [-1.977, 4.624, -9.912], [-4.429, 4.345, -8.693], [-4.366, 8.621, -8.495], [0.151, 4.401, -8.328], [-4.373, 6.454, -6.966], [-0.006, 2.108, -6.955], [-4.368, 2.274, -6.927], [-2.185, 2.185, -5.408], [-2.185, 6.555, -5.408], [2.185, 2.185, -5.408], [-2.185, 4.37, -3.863], [-6.555, 4.37, -3.863], [2.185, 4.37, -3.863], [-8.74, 4.37, -2.318], [0.0, 4.37, -2.318], [-4.37, 4.37, -2.318], [0.0, 2.185, -0.772], [-4.37, 2.185, -0.772], [-4.37, 6.555, -0.772], [-2.185, 6.555, 0.772], [-6.555, 6.555, 0.772], [-2.185, 2.185, 0.772], [-6.555, 4.37, 2.318], [2.185, 4.37, 2.318], [-2.185, 4.37, 2.318], [0.0, 4.37, 3.863], [-4.37, 4.37, 3.863], [0.0, 0.0, 3.863], [-4.37, 2.185, 5.408], [-4.37, 6.555, 5.408], [0.0, 2.185, 5.408], [-6.553, 6.557, 6.954], [-2.171, 2.212, 6.949], [-2.185, 6.536, 6.946], [-6.528, 4.343, 8.452], [1.875, 4.419, 8.48], [-2.447, 4.346, 8.573], [4.239, 4.366, 9.739], [-4.673, 4.059, 10.443], [-2.24, 2.176, 10.555], [0.759, 2.302, 10.81], [-0.904, 4.823, 10.85], [-3.835, 6.64, 11.41], [-1.242, 6.96, 12.755], [3.916, 4.599, 12.708], [-3.17, 4.369, 13.066], [-6.216, 5.768, 13.122], [1.322, 5.686, 13.108], [-0.368, 3.133, 13.32], [-3.671, 6.873, 14.86], [2.229, 3.833, 15.186], [-0.929, 5.345, 15.259], [-5.26, 4.102, 15.516], [0.555, 1.166, 15.54], [-2.432, 2.652, 15.68], [-2.91, 4.941, 17.602], [-5.832, 6.377, 17.505], [0.014, 3.513, 17.528], [-4.464, 2.217, 18.017], [-7.403, 3.608, 17.876], [-1.546, 0.745, 17.994], [-5.06, 4.474, 19.92], [0.868, 1.604, 19.888], [-2.092, 3.059, 20.018], [-2.238, 6.079, 20.423], [-5.094, 7.563, 20.248], [0.693, 4.684, 20.38]]}}, {"contact_face": "(10-10)", "contact_strains_percent": [2.1, -3.4], "area_angstrom2": 95.5, "formula": "Al35Hf54Sb40", "electron_barrier_eV": 0.93, "hole_barrier_eV": 0.64, "interface_energy_J_per_m2": 0.32, "rough_electron_barriers_at_the_semiconductors_upper_and_lower_faces_from_the_field_in_its_middle_eV": [1.12, 0.75], "k_mesh": [4, 2, 1], "largest_force_eV_per_angstrom": 0.1, "relaxation_settled": true, "thickest_mixed_layer_angstrom": 1.7, "contact_atoms": 54, "contact_atoms_over_3.6_angstrom_from_the_semiconductors": 23, "structure_from_the_learned_potential": {"lattice_angstrom": [[4.37, 4.37, 0.0], [-13.11, 8.74, 0.0], [-0.722, -1.585, 34.867]], "species": ["Hf", "Hf", "Hf", "Hf", "Hf", "Hf", "Hf", "Hf", "Hf", "Hf", "Hf", "Hf", "Sb", "Sb", "Sb", "Hf", "Hf", "Hf", "Sb", "Sb", "Al", "Al", "Al", "Al", "Al", "Sb", "Sb", "Sb", "Sb", "Sb", "Al", "Al", "Al", "Al", "Al", "Sb", "Sb", "Sb", "Sb", "Sb", "Al", "Al", "Al", "Al", "Al", "Sb", "Sb", "Sb", "Sb", "Sb", "Al", "Al", "Al", "Al", "Al", "Sb", "Sb", "Sb", "Sb", "Sb", "Al", "Al", "Al", "Al", "Al", "Sb", "Sb", "Sb", "Sb", "Sb", "Al", "Al", "Al", "Al", "Al", "Sb", "Sb", "Sb", "Sb", "Sb", "Al", "Al", "Al", "Sb", "Sb", "Al", "Al", "Hf", "Hf", "Hf", "Sb", "Sb", "Hf", "Hf", "Hf", "Hf", "Hf", "Sb", "Hf", "Hf", "Hf", "Hf", "Hf", "Hf", "Hf", "Hf", "Hf", "Hf", "Hf", "Hf", "Hf", "Hf", "Hf", "Hf", "Hf", "Hf", "Hf", "Hf", "Hf", "Hf", "Hf", "Hf", "Hf", "Hf", "Hf", "Hf", "Hf", "Hf", "Hf"], "cartesian_positions_angstrom": [[-1.055, 1.104, -13.463], [1.055, 3.261, -13.46], [-6.203, 10.537, -13.449], [-2.56, 6.927, -13.415], [-4.724, 4.776, -13.379], [-8.414, 8.325, -13.413], [-2.842, 2.944, -11.764], [-10.269, 10.158, -11.785], [-8.018, 12.294, -11.765], [-0.717, 5.173, -11.72], [-6.576, 6.544, -11.697], [-4.391, 8.728, -11.755], [2.196, 4.36, -10.877], [-1.379, 8.087, -10.69], [-7.382, 9.371, -10.711], [-3.732, 6.07, -10.445], [-9.404, 7.022, -10.453], [-0.003, 2.181, -10.314], [-11.274, 8.924, -9.289], [-1.866, 4.158, -9.264], [-4.307, 8.759, -9.051], [-4.362, 4.276, -8.296], [-8.778, 8.849, -8.321], [0.835, 4.359, -8.285], [3.501, 4.399, -8.263], [0.001, 2.192, -6.9], [-8.733, 6.424, -7.078], [-8.745, 11.007, -6.877], [0.002, 6.481, -6.868], [-4.369, 6.705, -7.074], [-6.555, 10.925, -5.408], [-2.185, 6.555, -5.408], [-6.555, 6.555, -5.408], [2.185, 2.185, -5.408], [-2.185, 2.185, -5.408], [-10.925, 8.74, -3.863], [-6.555, 4.37, -3.863], [-6.555, 8.74, -3.863], [2.185, 4.37, -3.863], [-2.185, 4.37, -3.863], [-4.37, 8.74, -2.318], [0.0, 4.37, -2.318], [-4.37, 4.37, -2.318], [-8.74, 8.74, -2.318], [-8.74, 13.11, -2.318], [-8.74, 6.555, -0.772], [0.0, 6.555, -0.772], [-4.37, 6.555, -0.772], [-8.74, 10.925, -0.772], [0.0, 2.185, -0.772], [-2.185, 6.555, 0.772], [2.185, 2.185, 0.772], [-2.185, 2.185, 0.772], [-6.555, 6.555, 0.772], [-6.555, 10.925, 0.772], [-6.555, 4.37, 2.318], [2.185, 4.37, 2.318], [-2.185, 4.37, 2.318], [-6.555, 8.74, 2.318], [-10.925, 8.74, 2.318], [0.0, 4.37, 3.863], [-8.74, 8.74, 3.863], [-8.74, 13.11, 3.863], [-4.37, 4.37, 3.863], [-4.37, 8.74, 3.863], [0.0, 6.555, 5.408], [-8.74, 10.925, 5.408], [0.0, 2.185, 5.408], [-4.37, 6.555, 5.408], [-8.74, 6.555, 5.408], [2.171, 2.045, 6.919], [-6.533, 6.495, 7.016], [-6.558, 10.897, 6.938], [-2.169, 2.257, 6.904], [-2.203, 6.624, 7.01], [2.124, 4.344, 8.192], [-6.391, 8.756, 8.47], [-10.996, 8.686, 8.552], [-2.316, 4.389, 8.59], [-2.131, 8.69, 8.734], [0.035, 5.045, 9.729], [-8.611, 8.729, 9.85], [-4.41, 3.458, 10.377], [-9.269, 6.212, 10.501], [0.352, 2.042, 10.594], [-3.298, 6.094, 10.742], [2.802, 4.425, 10.683], [-11.04, 8.568, 11.566], [-2.838, 8.869, 11.595], [-1.684, 3.726, 11.836], [-8.806, 10.75, 11.965], [-5.522, 7.09, 12.062], [0.731, 5.826, 12.313], [-8.297, 7.681, 12.965], [-4.382, 4.414, 13.131], [-6.023, 9.838, 13.031], [1.538, 2.958, 13.072], [-2.028, 6.424, 13.229], [-0.645, 0.806, 13.151], [-3.968, 8.188, 14.626], [-9.862, 9.684, 14.662], [-7.64, 11.895, 14.662], [-0.35, 4.549, 14.853], [-6.272, 6.096, 14.812], [-2.482, 2.468, 14.883], [-1.033, 7.553, 15.859], [-9.176, 6.728, 15.74], [0.433, 1.702, 15.857], [-3.285, 5.351, 15.857], [-6.988, 8.953, 15.762], [2.592, 3.896, 15.816], [-7.306, 4.945, 17.523], [-10.92, 8.579, 17.517], [-1.444, 3.537, 17.616], [-5.107, 7.159, 17.532], [-8.75, 10.775, 17.515], [0.742, 5.709, 17.619], [-4.366, 4.254, 18.647], [-8.03, 7.85, 18.597], [1.48, 2.783, 18.637], [-2.174, 6.442, 18.644], [-5.852, 10.043, 18.617], [-0.709, 0.6, 18.634], [-6.21, 6.047, 20.362], [-9.842, 9.663, 20.383], [-0.349, 4.636, 20.426], [-4.007, 8.245, 20.362], [-7.659, 11.857, 20.374], [-2.53, 2.438, 20.416]]}, "structure_relaxed_in_r2scan": {"lattice_angstrom": [[4.37, 4.37, 0.0], [-13.11, 8.74, 0.0], [-0.728, -1.59, 34.843]], "species": ["Hf", "Hf", "Hf", "Hf", "Hf", "Hf", "Hf", "Hf", "Hf", "Hf", "Hf", "Hf", "Sb", "Sb", "Sb", "Hf", "Hf", "Hf", "Sb", "Sb", "Al", "Al", "Al", "Al", "Al", "Sb", "Sb", "Sb", "Sb", "Sb", "Al", "Al", "Al", "Al", "Al", "Sb", "Sb", "Sb", "Sb", "Sb", "Al", "Al", "Al", "Al", "Al", "Sb", "Sb", "Sb", "Sb", "Sb", "Al", "Al", "Al", "Al", "Al", "Sb", "Sb", "Sb", "Sb", "Sb", "Al", "Al", "Al", "Al", "Al", "Sb", "Sb", "Sb", "Sb", "Sb", "Al", "Al", "Al", "Al", "Al", "Sb", "Sb", "Sb", "Sb", "Sb", "Al", "Al", "Al", "Sb", "Sb", "Al", "Al", "Hf", "Hf", "Hf", "Sb", "Sb", "Hf", "Hf", "Hf", "Hf", "Hf", "Sb", "Hf", "Hf", "Hf", "Hf", "Hf", "Hf", "Hf", "Hf", "Hf", "Hf", "Hf", "Hf", "Hf", "Hf", "Hf", "Hf", "Hf", "Hf", "Hf", "Hf", "Hf", "Hf", "Hf", "Hf", "Hf", "Hf", "Hf", "Hf", "Hf", "Hf", "Hf"], "cartesian_positions_angstrom": [[-1.025, 1.094, -13.422], [1.042, 3.29, -13.42], [-6.183, 10.544, -13.446], [-2.559, 6.928, -13.431], [-4.711, 4.753, -13.387], [-8.399, 8.356, -13.409], [-2.847, 2.919, -11.807], [-10.278, 10.17, -11.837], [-8.009, 12.257, -11.805], [-0.745, 5.2, -11.78], [-6.552, 6.563, -11.755], [-4.368, 8.744, -11.742], [2.198, 4.362, -10.84], [-1.388, 8.09, -10.676], [-7.365, 9.394, -10.692], [-3.703, 6.086, -10.49], [-9.424, 7.032, -10.517], [-0.002, 2.184, -10.224], [-11.248, 8.946, -9.313], [-1.879, 4.156, -9.292], [-4.405, 8.73, -9.039], [-4.387, 4.302, -8.319], [-8.742, 8.799, -8.328], [0.845, 4.342, -8.25], [3.512, 4.399, -8.243], [0.0, 2.184, -6.871], [-8.742, 6.412, -7.066], [-8.748, 10.978, -6.893], [0.007, 6.497, -6.885], [-4.371, 6.695, -7.064], [-6.555, 10.925, -5.408], [-2.185, 6.555, -5.408], [-6.555, 6.555, -5.408], [2.185, 2.185, -5.408], [-2.185, 2.185, -5.408], [-10.925, 8.74, -3.863], [-6.555, 4.37, -3.863], [-6.555, 8.74, -3.863], [2.185, 4.37, -3.863], [-2.185, 4.37, -3.863], [-4.37, 8.74, -2.318], [0.0, 4.37, -2.318], [-4.37, 4.37, -2.318], [-8.74, 8.74, -2.318], [-8.74, 13.11, -2.318], [-8.74, 6.555, -0.772], [0.0, 6.555, -0.772], [-4.37, 6.555, -0.772], [-8.74, 10.925, -0.772], [0.0, 2.185, -0.772], [-2.185, 6.555, 0.772], [2.185, 2.185, 0.772], [-2.185, 2.185, 0.772], [-6.555, 6.555, 0.772], [-6.555, 10.925, 0.772], [-6.555, 4.37, 2.318], [2.185, 4.37, 2.318], [-2.185, 4.37, 2.318], [-6.555, 8.74, 2.318], [-10.925, 8.74, 2.318], [0.0, 4.37, 3.863], [-8.74, 8.74, 3.863], [-8.74, 13.11, 3.863], [-4.37, 4.37, 3.863], [-4.37, 8.74, 3.863], [0.0, 6.555, 5.408], [-8.74, 10.925, 5.408], [0.0, 2.185, 5.408], [-4.37, 6.555, 5.408], [-8.74, 6.555, 5.408], [2.17, 2.053, 6.927], [-6.539, 6.5, 7.016], [-6.548, 10.872, 6.932], [-2.167, 2.264, 6.898], [-2.205, 6.613, 7.022], [2.102, 4.367, 8.226], [-6.395, 8.741, 8.477], [-11.036, 8.663, 8.51], [-2.352, 4.363, 8.6], [-2.176, 8.698, 8.706], [0.008, 4.982, 9.781], [-8.656, 8.723, 9.764], [-4.437, 3.496, 10.423], [-9.255, 6.235, 10.554], [0.413, 2.043, 10.609], [-3.304, 6.107, 10.762], [2.848, 4.408, 10.716], [-11.069, 8.509, 11.523], [-2.798, 8.84, 11.554], [-1.688, 3.701, 11.824], [-8.781, 10.722, 11.978], [-5.537, 7.108, 12.056], [0.766, 5.842, 12.359], [-8.282, 7.69, 13.014], [-4.389, 4.468, 13.123], [-6.011, 9.849, 13.12], [1.562, 2.995, 13.128], [-2.014, 6.408, 13.233], [-0.632, 0.869, 13.187], [-3.94, 8.158, 14.619], [-9.872, 9.678, 14.658], [-7.668, 11.914, 14.647], [-0.331, 4.527, 14.9], [-6.286, 6.109, 14.842], [-2.489, 2.477, 14.963], [-1.029, 7.558, 15.835], [-9.199, 6.681, 15.75], [0.444, 1.715, 15.869], [-3.26, 5.358, 15.864], [-7.025, 8.93, 15.802], [2.587, 3.922, 15.824], [-7.313, 4.956, 17.575], [-10.922, 8.577, 17.538], [-1.444, 3.537, 17.652], [-5.116, 7.163, 17.578], [-8.76, 10.785, 17.55], [0.741, 5.714, 17.641], [-4.37, 4.257, 18.614], [-8.038, 7.845, 18.565], [1.478, 2.788, 18.612], [-2.184, 6.452, 18.61], [-5.868, 10.044, 18.584], [-0.703, 0.599, 18.606], [-6.212, 6.05, 20.339], [-9.85, 9.671, 20.33], [-0.336, 4.615, 20.377], [-4.001, 8.251, 20.352], [-7.654, 11.857, 20.338], [-2.538, 2.443, 20.386]]}}, {"contact_face": "(10-10)", "contact_strains_percent": [1.8, -3.1], "area_angstrom2": 95.5, "formula": "Al41Hf55Sb45", "electron_barrier_eV": 0.77, "hole_barrier_eV": 0.8, "interface_energy_J_per_m2": 0.27, "rough_electron_barriers_at_the_semiconductors_upper_and_lower_faces_from_the_field_in_its_middle_eV": [0.71, 0.82], "k_mesh": [4, 4, 1], "largest_force_eV_per_angstrom": 0.083, "relaxation_settled": true, "thickest_mixed_layer_angstrom": 2.3, "contact_atoms": 55, "contact_atoms_over_3.6_angstrom_from_the_semiconductors": 26, "structure_from_the_learned_potential": {"lattice_angstrom": [[4.37, 8.74, 0.0], [-8.74, 4.37, 0.0], [-3.844, -1.242, 38.372]], "species": ["Hf", "Hf", "Hf", "Hf", "Hf", "Hf", "Hf", "Hf", "Hf", "Hf", "Hf", "Hf", "Sb", "Hf", "Hf", "Sb", "Sb", "Hf", "Sb", "Al", "Sb", "Hf", "Al", "Al", "Hf", "Al", "Al", "Sb", "Sb", "Sb", "Sb", "Sb", "Al", "Al", "Al", "Al", "Al", "Sb", "Sb", "Sb", "Sb", "Sb", "Al", "Al", "Al", "Al", "Al", "Sb", "Sb", "Sb", "Sb", "Sb", "Al", "Al", "Al", "Al", "Al", "Sb", "Sb", "Sb", "Sb", "Sb", "Al", "Al", "Al", "Al", "Al", "Sb", "Sb", "Sb", "Sb", "Sb", "Al", "Al", "Al", "Al", "Al", "Sb", "Sb", "Sb", "Sb", "Sb", "Al", "Al", "Al", "Al", "Al", "Sb", "Sb", "Sb", "Sb", "Sb", "Al", "Al", "Al", "Hf", "Al", "Al", "Sb", "Hf", "Sb", "Sb", "Sb", "Sb", "Al", "Hf", "Hf", "Hf", "Hf", "Hf", "Hf", "Hf", "Hf", "Hf", "Hf", "Hf", "Hf", "Hf", "Hf", "Hf", "Hf", "Hf", "Hf", "Hf", "Hf", "Hf", "Hf", "Hf", "Hf", "Hf", "Hf", "Hf", "Hf", "Hf", "Hf", "Hf", "Hf", "Hf", "Hf", "Hf", "Hf"], "cartesian_positions_angstrom": [[-3.125, 9.508, -17.114], [-6.032, 3.683, -17.065], [1.282, 7.365, -17.036], [-0.131, 4.442, -17.086], [-1.641, 1.564, -17.038], [-4.552, 6.713, -16.959], [-1.095, 8.229, -15.298], [-5.406, 10.246, -15.241], [-3.969, 2.486, -15.201], [-8.251, 4.621, -15.184], [-2.331, 5.319, -15.13], [-7.004, 7.478, -14.876], [0.527, 5.849, -14.402], [-2.478, 10.864, -14.376], [-5.315, 5.032, -14.352], [-3.932, 7.846, -14.207], [-1.181, 2.562, -14.254], [1.857, 8.578, -14.206], [-4.682, 11.775, -12.688], [-3.126, 4.318, -12.639], [-0.363, 9.613, -12.691], [-1.551, 6.89, -12.454], [-5.626, 3.39, -12.117], [-6.982, 6.288, -12.108], [-0.09, 4.158, -12.002], [-0.981, 1.412, -11.685], [1.457, 6.735, -11.539], [-6.501, 8.665, -10.316], [-2.176, 4.925, -10.097], [-2.181, 8.203, -10.005], [-6.573, 4.549, -9.956], [2.112, 8.692, -9.821], [0.116, 4.378, -8.591], [-4.375, 8.692, -8.596], [-4.385, 4.496, -8.497], [-4.385, 13.031, -8.423], [-0.115, 8.792, -8.42], [-4.382, 2.274, -6.97], [-4.385, 6.611, -6.919], [-4.358, 10.832, -6.966], [-0.007, 2.201, -6.998], [0.022, 6.544, -6.966], [2.185, 6.555, -5.408], [-2.185, 2.185, -5.408], [-2.185, 6.555, -5.408], [-2.185, 10.925, -5.408], [-6.555, 6.555, -5.408], [2.185, 8.74, -3.863], [-2.185, 4.37, -3.863], [-2.185, 8.74, -3.863], [-6.555, 4.37, -3.863], [2.185, 4.37, -3.863], [-4.37, 8.74, -2.318], [0.0, 0.0, -2.318], [0.0, 4.37, -2.318], [0.0, 8.74, -2.318], [-4.37, 4.37, -2.318], [-4.37, 10.925, -0.772], [0.0, 2.185, -0.772], [0.0, 6.555, -0.772], [-4.37, 2.185, -0.772], [-4.37, 6.555, -0.772], [-2.185, 6.555, 0.772], [-2.185, 10.925, 0.772], [-6.555, 6.555, 0.772], [2.185, 6.555, 0.772], [-2.185, 2.185, 0.772], [-2.185, 8.74, 2.318], [-6.555, 4.37, 2.318], [2.185, 4.37, 2.318], [2.185, 8.74, 2.318], [-2.185, 4.37, 2.318], [0.0, 4.37, 3.863], [0.0, 8.74, 3.863], [-4.37, 4.37, 3.863], [-4.37, 8.74, 3.863], [-4.37, 13.11, 3.863], [0.0, 6.555, 5.408], [-4.37, 2.185, 5.408], [-4.37, 6.555, 5.408], [-4.37, 10.925, 5.408], [0.0, 2.185, 5.408], [-6.543, 6.347, 6.966], [2.166, 6.65, 6.875], [-2.185, 2.264, 6.859], [-2.207, 6.67, 6.993], [-2.155, 10.872, 7.004], [-6.384, 8.722, 8.263], [-2.298, 4.393, 8.41], [2.173, 8.884, 8.467], [-2.222, 8.786, 8.7], [-6.296, 4.23, 8.669], [0.029, 4.304, 9.575], [-4.249, 12.215, 10.054], [-0.036, 9.572, 10.15], [1.948, 6.604, 10.069], [-4.472, 9.393, 10.156], [-3.788, 3.488, 10.44], [0.254, 1.871, 10.606], [-6.104, 4.733, 11.665], [-4.627, 7.361, 12.101], [-0.262, 5.47, 12.024], [-2.841, 10.747, 12.122], [1.324, 8.325, 12.302], [-1.696, 2.509, 12.378], [-4.426, 2.3, 12.838], [-5.751, 10.258, 12.845], [-1.6, 8.118, 12.964], [-3.046, 5.072, 12.952], [-0.116, 0.108, 12.984], [1.29, 3.105, 13.062], [-5.538, 5.686, 14.716], [0.364, 6.446, 14.799], [-4.057, 8.612, 14.835], [-1.128, 3.566, 14.919], [-2.561, 11.57, 14.887], [1.783, 9.413, 14.898], [0.362, 1.08, 15.779], [-4.001, 3.275, 15.744], [3.285, 6.889, 15.772], [-1.111, 9.033, 15.811], [1.824, 3.953, 15.839], [-2.547, 6.177, 15.761], [-6.197, 4.304, 17.567], [-1.866, 2.1, 17.632], [-3.313, 10.11, 17.649], [1.075, 7.918, 17.648], [-4.757, 7.196, 17.605], [-0.375, 5.055, 17.628], [4.009, 8.345, 18.558], [-0.38, 10.508, 18.579], [2.532, 5.4, 18.567], [-1.838, 7.586, 18.597], [1.057, 2.463, 18.556], [-3.278, 4.677, 18.534], [-2.608, 11.586, 20.446], [1.797, 9.334, 20.48], [-4.054, 8.608, 20.44], [0.307, 6.425, 20.486], [-5.498, 5.684, 20.335], [-1.131, 3.555, 20.359]]}, "structure_relaxed_in_r2scan": {"lattice_angstrom": [[4.37, 8.74, 0.0], [-8.74, 4.37, 0.0], [-4.01, -1.482, 38.346]], "species": ["Hf", "Hf", "Hf", "Hf", "Hf", "Hf", "Hf", "Hf", "Hf", "Hf", "Hf", "Hf", "Sb", "Hf", "Hf", "Sb", "Sb", "Hf", "Sb", "Al", "Sb", "Hf", "Al", "Al", "Hf", "Al", "Al", "Sb", "Sb", "Sb", "Sb", "Sb", "Al", "Al", "Al", "Al", "Al", "Sb", "Sb", "Sb", "Sb", "Sb", "Al", "Al", "Al", "Al", "Al", "Sb", "Sb", "Sb", "Sb", "Sb", "Al", "Al", "Al", "Al", "Al", "Sb", "Sb", "Sb", "Sb", "Sb", "Al", "Al", "Al", "Al", "Al", "Sb", "Sb", "Sb", "Sb", "Sb", "Al", "Al", "Al", "Al", "Al", "Sb", "Sb", "Sb", "Sb", "Sb", "Al", "Al", "Al", "Al", "Al", "Sb", "Sb", "Sb", "Sb", "Sb", "Al", "Al", "Al", "Hf", "Al", "Al", "Sb", "Hf", "Sb", "Sb", "Sb", "Sb", "Al", "Hf", "Hf", "Hf", "Hf", "Hf", "Hf", "Hf", "Hf", "Hf", "Hf", "Hf", "Hf", "Hf", "Hf", "Hf", "Hf", "Hf", "Hf", "Hf", "Hf", "Hf", "Hf", "Hf", "Hf", "Hf", "Hf", "Hf", "Hf", "Hf", "Hf", "Hf", "Hf", "Hf", "Hf", "Hf", "Hf"], "cartesian_positions_angstrom": [[-3.016, 9.628, -17.112], [-5.908, 3.886, -16.963], [1.467, 7.657, -16.739], [0.009, 4.687, -17.034], [-1.451, 1.834, -16.905], [-4.374, 6.912, -16.865], [-1.105, 8.187, -15.171], [-5.328, 10.26, -15.156], [-3.947, 2.331, -15.079], [-8.321, 4.514, -14.989], [-2.231, 5.105, -14.996], [-7.148, 7.429, -14.841], [0.602, 5.859, -14.289], [-2.415, 10.931, -14.544], [-5.225, 5.085, -14.357], [-3.895, 7.811, -14.029], [-1.251, 2.396, -13.986], [1.78, 8.485, -13.448], [-4.533, 11.466, -12.517], [-3.248, 4.236, -12.567], [-0.65, 9.632, -12.574], [-1.567, 6.722, -12.314], [-5.916, 3.474, -12.21], [-6.714, 6.354, -12.096], [-0.014, 4.053, -11.961], [-0.515, 1.175, -11.647], [1.308, 6.545, -11.304], [-6.487, 8.605, -10.175], [-2.2, 4.602, -10.118], [-2.196, 8.425, -10.076], [-6.546, 4.541, -9.923], [2.057, 8.77, -10.002], [0.057, 4.318, -8.57], [-4.321, 8.72, -8.54], [-4.333, 4.422, -8.477], [-4.421, 13.034, -8.499], [-0.138, 8.802, -8.475], [-4.377, 2.228, -6.941], [-4.366, 6.582, -6.93], [-4.374, 10.876, -6.957], [-0.019, 2.156, -6.979], [0.011, 6.541, -6.996], [2.185, 6.555, -5.408], [-2.185, 2.185, -5.408], [-2.185, 6.555, -5.408], [-2.185, 10.925, -5.408], [-6.555, 6.555, -5.408], [2.185, 8.74, -3.863], [-2.185, 4.37, -3.863], [-2.185, 8.74, -3.863], [-6.555, 4.37, -3.863], [2.185, 4.37, -3.863], [-4.37, 8.74, -2.318], [0.0, 0.0, -2.318], [0.0, 4.37, -2.318], [0.0, 8.74, -2.318], [-4.37, 4.37, -2.318], [-4.37, 10.925, -0.772], [0.0, 2.185, -0.772], [0.0, 6.555, -0.772], [-4.37, 2.185, -0.772], [-4.37, 6.555, -0.772], [-2.185, 6.555, 0.772], [-2.185, 10.925, 0.772], [-6.555, 6.555, 0.772], [2.185, 6.555, 0.772], [-2.185, 2.185, 0.772], [-2.185, 8.74, 2.318], [-6.555, 4.37, 2.318], [2.185, 4.37, 2.318], [2.185, 8.74, 2.318], [-2.185, 4.37, 2.318], [0.0, 4.37, 3.863], [0.0, 8.74, 3.863], [-4.37, 4.37, 3.863], [-4.37, 8.74, 3.863], [-4.37, 13.11, 3.863], [0.0, 6.555, 5.408], [-4.37, 2.185, 5.408], [-4.37, 6.555, 5.408], [-4.37, 10.925, 5.408], [0.0, 2.185, 5.408], [-6.552, 6.374, 6.971], [2.171, 6.652, 6.887], [-2.173, 2.276, 6.87], [-2.205, 6.667, 6.999], [-2.163, 10.892, 7.03], [-6.332, 8.737, 8.278], [-2.256, 4.403, 8.427], [2.103, 8.888, 8.452], [-2.241, 8.78, 8.716], [-6.265, 4.276, 8.664], [0.084, 4.362, 9.576], [-4.21, 12.265, 10.104], [-0.042, 9.629, 10.121], [2.018, 6.655, 10.098], [-4.437, 9.472, 10.185], [-3.783, 3.538, 10.46], [0.284, 1.922, 10.604], [-6.109, 4.748, 11.659], [-4.646, 7.352, 12.174], [-0.234, 5.511, 12.02], [-2.788, 10.746, 12.064], [1.233, 8.347, 12.286], [-1.694, 2.521, 12.364], [-4.421, 2.324, 12.92], [-5.69, 10.288, 12.872], [-1.706, 8.085, 13.126], [-3.01, 5.091, 12.989], [-0.107, 0.099, 13.001], [1.258, 3.132, 13.098], [-5.627, 5.551, 14.639], [0.265, 6.296, 14.843], [-4.132, 8.492, 14.964], [-1.213, 3.436, 15.012], [-2.662, 11.389, 14.89], [1.742, 9.274, 14.932], [0.31, 0.914, 15.858], [-4.097, 3.121, 15.856], [3.195, 6.741, 15.845], [-1.17, 8.912, 15.917], [1.745, 3.786, 15.9], [-2.614, 6.059, 15.849], [-6.249, 4.212, 17.663], [-1.922, 1.988, 17.694], [-3.341, 10.031, 17.716], [1.014, 7.839, 17.749], [-4.835, 7.066, 17.676], [-0.403, 4.975, 17.688], [3.942, 8.22, 18.626], [-0.437, 10.414, 18.662], [2.502, 5.304, 18.591], [-1.908, 7.475, 18.691], [0.983, 2.354, 18.592], [-3.303, 4.61, 18.549], [-2.648, 11.52, 20.523], [1.783, 9.31, 20.559], [-4.09, 8.572, 20.484], [0.3, 6.375, 20.515], [-5.49, 5.654, 20.346], [-1.19, 3.532, 20.374]]}}, {"contact_face": "(10-10)", "contact_strains_percent": [3.5, -1.9], "area_angstrom2": 114.6, "formula": "Al48Hf64Sb56", "electron_barrier_eV": 1.24, "hole_barrier_eV": 0.34, "interface_energy_J_per_m2": 0.45, "rough_electron_barriers_at_the_semiconductors_upper_and_lower_faces_from_the_field_in_its_middle_eV": [1.34, 1.14], "k_mesh": [4, 2, 1], "largest_force_eV_per_angstrom": 0.085, "relaxation_settled": true, "thickest_mixed_layer_angstrom": 2.8, "contact_atoms": 64, "contact_atoms_over_3.6_angstrom_from_the_semiconductors": 26, "structure_from_the_learned_potential": {"lattice_angstrom": [[4.37, 4.37, 0.0], [-13.11, 13.11, 0.0], [-7.812, 3.912, 38.553]], "species": ["Hf", "Hf", "Hf", "Hf", "Hf", "Hf", "Hf", "Hf", "Hf", "Sb", "Hf", "Hf", "Hf", "Hf", "Hf", "Sb", "Hf", "Sb", "Hf", "Sb", "Hf", "Sb", "Al", "Sb", "Hf", "Al", "Al", "Al", "Al", "Al", "Sb", "Sb", "Sb", "Sb", "Sb", "Sb", "Al", "Al", "Al", "Al", "Al", "Al", "Sb", "Sb", "Sb", "Sb", "Sb", "Sb", "Al", "Al", "Al", "Al", "Al", "Al", "Sb", "Sb", "Sb", "Sb", "Sb", "Sb", "Al", "Al", "Al", "Al", "Al", "Al", "Sb", "Sb", "Sb", "Sb", "Sb", "Sb", "Al", "Al", "Al", "Al", "Al", "Al", "Sb", "Sb", "Sb", "Sb", "Sb", "Sb", "Al", "Al", "Al", "Al", "Al", "Al", "Sb", "Sb", "Sb", "Sb", "Sb", "Sb", "Al", "Al", "Al", "Al", "Al", "Al", "Sb", "Sb", "Sb", "Sb", "Sb", "Sb", "Al", "Al", "Al", "Al", "Al", "Sb", "Al", "Sb", "Sb", "Sb", "Sb", "Hf", "Hf", "Sb", "Hf", "Hf", "Hf", "Sb", "Hf", "Hf", "Hf", "Hf", "Hf", "Hf", "Sb", "Hf", "Hf", "Hf", "Hf", "Hf", "Hf", "Hf", "Hf", "Hf", "Hf", "Hf", "Hf", "Hf", "Hf", "Hf", "Hf", "Hf", "Hf", "Hf", "Hf", "Hf", "Hf", "Hf", "Hf", "Hf", "Hf", "Hf", "Hf", "Hf", "Hf", "Hf", "Hf", "Hf", "Hf", "Hf"], "cartesian_positions_angstrom": [[-3.59, 7.256, -16.635], [-0.278, 6.593, -16.658], [-11.518, 14.033, -16.653], [-6.76, 7.889, -16.557], [-1.454, 1.543, -16.602], [-8.501, 13.393, -16.553], [-5.483, 12.917, -16.467], [-7.497, 15.776, -14.931], [-5.995, 10.342, -14.712], [-0.852, 4.135, -14.765], [2.325, 3.384, -14.737], [-4.081, 4.775, -14.614], [-2.817, 9.852, -14.544], [-8.905, 10.86, -14.406], [-1.853, 7.014, -14.161], [-4.915, 7.664, -14.065], [1.369, 6.278, -14.13], [-10.058, 13.583, -14.026], [0.022, 1.33, -13.855], [-4.068, 12.424, -13.774], [-6.965, 13.148, -13.467], [-8.841, 16.214, -12.427], [-2.65, 5.446, -11.996], [-0.042, 7.474, -11.966], [-5.53, 5.869, -11.902], [-3.155, 8.089, -11.868], [-7.422, 10.708, -11.896], [-10.385, 11.099, -11.879], [1.704, 2.296, -11.624], [-1.638, 2.065, -11.49], [-6.505, 8.554, -10.401], [-6.59, 13.059, -10.4], [-10.848, 13.151, -10.127], [2.156, 4.351, -9.899], [-1.946, 4.197, -9.796], [-2.297, 9.135, -9.568], [-4.345, 13.053, -8.771], [-8.658, 13.114, -8.609], [-13.033, 13.018, -8.542], [-4.271, 4.363, -8.454], [-4.647, 8.841, -8.438], [0.15, 4.406, -8.255], [-8.727, 10.871, -7.088], [-8.712, 15.24, -6.96], [-4.376, 6.601, -6.954], [-4.417, 11.033, -6.957], [0.016, 2.098, -6.936], [-0.002, 6.617, -6.856], [-2.185, 10.925, -5.408], [-6.555, 10.925, -5.408], [2.185, 6.555, -5.408], [-2.185, 6.555, -5.408], [-6.555, 15.295, -5.408], [2.185, 2.185, -5.408], [-6.555, 8.74, -3.863], [-6.555, 13.11, -3.863], [-2.185, 4.37, -3.863], [-2.185, 8.74, -3.863], [-10.925, 13.11, -3.863], [2.185, 4.37, -3.863], [0.0, 8.74, -2.318], [-4.37, 8.74, -2.318], [-8.74, 17.48, -2.318], [0.0, 4.37, -2.318], [-4.37, 13.11, -2.318], [-8.74, 13.11, -2.318], [-4.37, 6.555, -0.772], [-4.37, 10.925, -0.772], [0.0, 2.185, -0.772], [0.0, 6.555, -0.772], [-8.74, 10.925, -0.772], [-8.74, 15.295, -0.772], [2.185, 6.555, 0.772], [-2.185, 6.555, 0.772], [-6.555, 15.295, 0.772], [2.185, 2.185, 0.772], [-2.185, 10.925, 0.772], [-6.555, 10.925, 0.772], [-2.185, 4.37, 2.318], [-2.185, 8.74, 2.318], [-10.925, 13.11, 2.318], [2.185, 4.37, 2.318], [-6.555, 8.74, 2.318], [-6.555, 13.11, 2.318], [-8.74, 17.48, 3.863], [0.0, 4.37, 3.863], [-4.37, 13.11, 3.863], [-8.74, 13.11, 3.863], [0.0, 8.74, 3.863], [-4.37, 8.74, 3.863], [0.0, 2.185, 5.408], [0.0, 6.555, 5.408], [-8.74, 10.925, 5.408], [-8.74, 15.295, 5.408], [-4.37, 6.555, 5.408], [-4.37, 10.925, 5.408], [-6.548, 15.304, 6.992], [2.194, 2.248, 6.963], [-2.167, 10.883, 6.973], [-6.562, 10.757, 7.007], [2.204, 6.719, 6.876], [-2.242, 6.548, 6.952], [2.305, 4.549, 8.337], [-6.606, 13.036, 8.448], [-2.283, 4.431, 8.52], [-2.06, 8.684, 8.468], [-6.336, 8.545, 8.629], [-10.848, 13.193, 8.584], [0.036, 5.293, 9.594], [-4.321, 12.699, 9.842], [0.114, 7.871, 10.188], [0.027, 0.392, 10.107], [-8.657, 13.31, 10.316], [-0.179, 3.041, 11.125], [-2.121, 9.053, 11.083], [-4.71, 10.223, 11.197], [-8.053, 10.648, 11.311], [2.772, 2.849, 11.315], [-6.621, 15.157, 11.401], [-5.824, 7.401, 12.514], [-10.712, 13.447, 12.822], [-2.822, 6.72, 12.645], [-4.469, 12.589, 12.935], [-0.692, 0.875, 12.956], [-7.634, 13.028, 13.121], [0.835, 6.095, 12.873], [-0.372, 8.864, 13.33], [-1.698, 4.009, 13.58], [-6.441, 10.193, 13.754], [-3.304, 9.602, 13.704], [1.342, 3.2, 13.827], [-9.701, 10.858, 14.019], [-8.525, 15.756, 14.098], [-7.18, 7.724, 15.451], [-4.138, 7.065, 15.366], [-0.997, 6.485, 15.365], [-5.985, 12.651, 15.671], [-12.229, 13.898, 15.651], [-9.19, 13.296, 15.737], [2.146, 5.866, 15.585], [-4.923, 9.882, 16.47], [-1.867, 9.272, 16.384], [-8.109, 10.478, 16.552], [-10.202, 16.16, 16.548], [-6.915, 15.445, 16.643], [-0.149, 3.664, 16.431], [-3.179, 4.293, 16.346], [-5.631, 7.374, 18.227], [-2.526, 6.76, 18.136], [-4.376, 12.376, 18.405], [-10.716, 13.63, 18.41], [-7.55, 12.986, 18.453], [-0.718, 1.142, 18.307], [0.522, 6.148, 18.186], [-6.522, 10.175, 19.249], [-3.411, 9.556, 19.21], [-9.734, 10.8, 19.295], [1.406, 3.366, 19.291], [-8.578, 15.813, 19.269], [-1.665, 3.937, 19.226], [-0.322, 8.954, 19.184], [-7.075, 7.67, 21.094], [-4.013, 7.028, 21.014], [-5.986, 12.712, 21.205], [-12.331, 13.993, 21.099], [-9.178, 13.312, 21.198], [2.107, 5.835, 21.101], [-0.985, 6.43, 20.888]]}, "structure_relaxed_in_r2scan": {"lattice_angstrom": [[4.37, 4.37, 0.0], [-13.11, 13.11, 0.0], [-7.745, 3.924, 38.551]], "species": ["Hf", "Hf", "Hf", "Hf", "Hf", "Hf", "Hf", "Hf", "Hf", "Sb", "Hf", "Hf", "Hf", "Hf", "Hf", "Sb", "Hf", "Sb", "Hf", "Sb", "Hf", "Sb", "Al", "Sb", "Hf", "Al", "Al", "Al", "Al", "Al", "Sb", "Sb", "Sb", "Sb", "Sb", "Sb", "Al", "Al", "Al", "Al", "Al", "Al", "Sb", "Sb", "Sb", "Sb", "Sb", "Sb", "Al", "Al", "Al", "Al", "Al", "Al", "Sb", "Sb", "Sb", "Sb", "Sb", "Sb", "Al", "Al", "Al", "Al", "Al", "Al", "Sb", "Sb", "Sb", "Sb", "Sb", "Sb", "Al", "Al", "Al", "Al", "Al", "Al", "Sb", "Sb", "Sb", "Sb", "Sb", "Sb", "Al", "Al", "Al", "Al", "Al", "Al", "Sb", "Sb", "Sb", "Sb", "Sb", "Sb", "Al", "Al", "Al", "Al", "Al", "Al", "Sb", "Sb", "Sb", "Sb", "Sb", "Sb", "Al", "Al", "Al", "Al", "Al", "Sb", "Al", "Sb", "Sb", "Sb", "Sb", "Hf", "Hf", "Sb", "Hf", "Hf", "Hf", "Sb", "Hf", "Hf", "Hf", "Hf", "Hf", "Hf", "Sb", "Hf", "Hf", "Hf", "Hf", "Hf", "Hf", "Hf", "Hf", "Hf", "Hf", "Hf", "Hf", "Hf", "Hf", "Hf", "Hf", "Hf", "Hf", "Hf", "Hf", "Hf", "Hf", "Hf", "Hf", "Hf", "Hf", "Hf", "Hf", "Hf", "Hf", "Hf", "Hf", "Hf", "Hf", "Hf"], "cartesian_positions_angstrom": [[-3.711, 7.276, -16.603], [-0.304, 6.651, -16.679], [-11.6, 14.029, -16.687], [-6.879, 7.876, -16.496], [-1.485, 1.593, -16.627], [-8.57, 13.42, -16.585], [-5.607, 12.981, -16.386], [-7.416, 15.76, -15.003], [-5.973, 10.336, -14.798], [-0.91, 4.135, -14.692], [2.351, 3.329, -14.811], [-4.092, 4.73, -14.586], [-2.849, 9.857, -14.51], [-8.854, 10.841, -14.359], [-1.927, 7.005, -14.22], [-4.982, 7.7, -14.028], [1.362, 6.266, -14.187], [-10.052, 13.563, -14.024], [-0.026, 1.333, -13.911], [-4.13, 12.394, -13.725], [-6.994, 13.227, -13.392], [-8.757, 16.17, -12.477], [-2.676, 5.557, -11.93], [-0.112, 7.419, -11.982], [-5.516, 5.922, -11.854], [-3.211, 8.195, -11.915], [-7.269, 10.757, -11.897], [-10.306, 11.11, -11.859], [1.717, 2.248, -11.682], [-1.72, 2.0, -11.541], [-6.496, 8.577, -10.388], [-6.58, 13.084, -10.348], [-10.815, 13.15, -10.123], [2.179, 4.289, -9.936], [-1.96, 4.15, -9.841], [-2.282, 9.165, -9.562], [-4.33, 13.062, -8.746], [-8.656, 13.117, -8.57], [-13.02, 13.008, -8.545], [-4.251, 4.34, -8.441], [-4.633, 8.828, -8.417], [0.151, 4.388, -8.299], [-8.72, 10.874, -7.068], [-8.712, 15.25, -6.95], [-4.37, 6.58, -6.957], [-4.412, 11.027, -6.953], [0.017, 2.097, -6.947], [-0.001, 6.583, -6.871], [-2.185, 10.925, -5.408], [-6.555, 10.925, -5.408], [2.185, 6.555, -5.408], [-2.185, 6.555, -5.408], [-6.555, 15.295, -5.408], [2.185, 2.185, -5.408], [-6.555, 8.74, -3.863], [-6.555, 13.11, -3.863], [-2.185, 4.37, -3.863], [-2.185, 8.74, -3.863], [-10.925, 13.11, -3.863], [2.185, 4.37, -3.863], [0.0, 8.74, -2.318], [-4.37, 8.74, -2.318], [-8.74, 17.48, -2.318], [0.0, 4.37, -2.318], [-4.37, 13.11, -2.318], [-8.74, 13.11, -2.318], [-4.37, 6.555, -0.772], [-4.37, 10.925, -0.772], [0.0, 2.185, -0.772], [0.0, 6.555, -0.772], [-8.74, 10.925, -0.772], [-8.74, 15.295, -0.772], [2.185, 6.555, 0.772], [-2.185, 6.555, 0.772], [-6.555, 15.295, 0.772], [2.185, 2.185, 0.772], [-2.185, 10.925, 0.772], [-6.555, 10.925, 0.772], [-2.185, 4.37, 2.318], [-2.185, 8.74, 2.318], [-10.925, 13.11, 2.318], [2.185, 4.37, 2.318], [-6.555, 8.74, 2.318], [-6.555, 13.11, 2.318], [-8.74, 17.48, 3.863], [0.0, 4.37, 3.863], [-4.37, 13.11, 3.863], [-8.74, 13.11, 3.863], [0.0, 8.74, 3.863], [-4.37, 8.74, 3.863], [0.0, 2.185, 5.408], [0.0, 6.555, 5.408], [-8.74, 10.925, 5.408], [-8.74, 15.295, 5.408], [-4.37, 6.555, 5.408], [-4.37, 10.925, 5.408], [-6.545, 15.297, 6.98], [2.194, 2.238, 6.968], [-2.167, 10.851, 6.962], [-6.556, 10.743, 7.004], [2.209, 6.698, 6.88], [-2.238, 6.535, 6.941], [2.305, 4.539, 8.363], [-6.596, 13.025, 8.447], [-2.26, 4.423, 8.517], [-2.126, 8.666, 8.484], [-6.353, 8.514, 8.631], [-10.838, 13.164, 8.585], [0.039, 5.295, 9.622], [-4.317, 12.686, 9.874], [0.095, 7.894, 10.129], [0.058, 0.328, 10.134], [-8.637, 13.211, 10.303], [-0.237, 3.022, 11.167], [-2.129, 9.001, 11.104], [-4.694, 10.211, 11.2], [-7.872, 10.626, 11.327], [2.65, 2.809, 11.344], [-6.46, 15.013, 11.401], [-5.913, 7.411, 12.503], [-10.752, 13.393, 12.774], [-2.877, 6.707, 12.623], [-4.531, 12.601, 12.934], [-0.772, 0.805, 12.913], [-7.622, 13.026, 13.131], [0.834, 6.104, 12.819], [-0.353, 8.835, 13.334], [-1.699, 4.02, 13.641], [-6.423, 10.206, 13.796], [-3.31, 9.601, 13.695], [1.296, 3.194, 13.9], [-9.693, 10.895, 14.102], [-8.522, 15.745, 14.071], [-7.229, 7.734, 15.461], [-4.192, 7.097, 15.369], [-1.013, 6.524, 15.331], [-5.98, 12.672, 15.737], [-12.234, 13.91, 15.646], [-9.23, 13.334, 15.76], [2.143, 5.907, 15.578], [-4.951, 9.917, 16.511], [-1.907, 9.294, 16.397], [-8.13, 10.522, 16.601], [-10.213, 16.195, 16.539], [-6.929, 15.474, 16.655], [-0.143, 3.702, 16.476], [-3.195, 4.302, 16.414], [-5.631, 7.411, 18.217], [-2.527, 6.795, 18.125], [-4.357, 12.419, 18.422], [-10.749, 13.654, 18.383], [-7.563, 13.005, 18.485], [-0.751, 1.166, 18.284], [0.508, 6.161, 18.206], [-6.498, 10.215, 19.266], [-3.389, 9.593, 19.213], [-9.776, 10.835, 19.316], [1.383, 3.386, 19.283], [-8.637, 15.834, 19.258], [-1.687, 3.943, 19.22], [-0.322, 8.988, 19.132], [-7.058, 7.705, 21.127], [-4.041, 7.048, 20.958], [-5.951, 12.741, 21.228], [-12.377, 14.025, 21.033], [-9.198, 13.341, 21.182], [2.098, 5.843, 21.081], [-1.015, 6.469, 20.817]]}}], "notes_on_the_results": {"notes": ["in cells 1, 2, 3 and 4 the two interfaces together are rich in the semiconductor's anions, as the search could choose among a face's endings and add atoms; a real contact with fewer to draw on could have another barrier", "in all of its cells the two crystals have mixed, so the interface isn't abrupt: the barrier there is that of the mixed layer found, and not of the contact's own crystal and face, and the interface energy includes the heat of that reaction, as far as this thin cell and short search let it go", "the search could add or remove atoms at the chemical potentials given, as if from a reservoir, and the interface energy includes what that gained; had the two crystals been their only source, with pure elements left over, the same cells would give 0.43 J/m², or less if those elements reacted in turn"]}, "run_times": ["structure search with the learned potential PET-MAD, 5 runs (84 to 184 atoms): 467 to 860 s each on 16 vCPUs (AMD EPYC, Intel Xeon).", "r²SCAN relaxation in our DFT code, 4 runs (84 to 168 atoms): 156 to 1,151 s each on 16 vCPUs (AMD EPYC, Intel Xeon).", "r²SCAN single point in our DFT code (84 atoms): 416 s on 16 vCPUs (AMD EPYC).", "r²SCAN single point in our DFT code (129 atoms): 215 s on 16 vCPUs (AMD EPYC).", "r²SCAN single point in our DFT code, 2 runs (141 to 168 atoms): 207 to 214 s each on 60 vCPUs (AMD EPYC)."]}